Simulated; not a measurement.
{"formula": "ScCo", "space_group": "Pm-3m", "property": "magnetic ground state among collinear orders", "method": {"name": "r²SCAN", "program": "dft", "known_error": "On metals of V to Ni other than oxides and halides in our tests, it told rightly whether a magnet has a net moment or is an antiferromagnet in 82 of 96, made strong magnets' net moments 14% too large on average, and gave moments to 13 of 22 that have no magnetic order."}, "notes": ["The moments are spins alone, and a site's is that within a sphere whose radius is about 0.4 of its atom's shortest bond.", "r²SCAN can give a metal moments that are too large, or that the real one lacks, and can choose the wrong order."], "caution": "Some of these results are doubtful; see the notes after them.", "values": {"magnetic_order": "antiferromagnetic", "kind_of_order_is_decided_in_this_method": true, "net_moment_μB_per_formula_unit": 0.0, "site_moments_μB": {"Co": [1.18, -1.18]}, "list_of_orders": [{"order": "the ground state's order (spins opposed in 1/3 of the Co–Co pairs at 3.14 Å)", "energy_meV_per_magnetic_atom": -15.6}, {"order": "parallel spins on Co", "energy_meV_per_magnetic_atom": 0}, {"order": "spins opposed in 2/3 of the Co–Co pairs at 3.14 Å", "energy_meV_per_magnetic_atom": 59}, {"order": "spins opposed in half of the Co–Co pairs at 3.14 Å (0.9 μB on Co)", "energy_meV_per_magnetic_atom": 115}, {"order": "spins opposed in all of the Co–Co pairs at 3.14 Å (0.4 μB on Co)", "energy_meV_per_magnetic_atom": 137}]}, "structure": {"cell": {"a": 3.138}, "sites": [["Sc", "1a", 0, 0, 0], ["Co", "1b", 0.5, 0.5, 0.5]], "relaxed_in": "r²SCAN", "starting_structure": "a measured one from the Crystallography Open Database"}, "ground_state": {"method": "r²SCAN", "program": "dft", "energy_above_hull_meV_per_atom": 0}, "notes_on_the_results": {"notes": ["By their coarse meshes of k-points, the list's energies can be several meV off.", "Spins are opposed in 1/3 of the Co–Co pairs at 3.14 Å and in 2/3 at 4.44 Å. The spins form alternating (100) layers, 3.1 Å apart.", "This is the lowest state found from seven collinear starts. The list's distances and energies, per Co, are from rougher runs with fewer k-points, on the structure relaxed from parallel spins. With the two compared states relaxed and with the full k-points, this state lies 22 meV per Co below the state that parallel spins led to. The list leaves out the state without moments, which lies at +136.", "In its magnetic order, a distortion strains the crystal by up to 1.5%, which is averaged out in the structure that is given."]}}